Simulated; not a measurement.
{"molecule": "V(O)H3", "what": "The cross section and rate for the ionisation of trihydridooxovanadium by electrons, with its polarisability, in the gas", "formula": "H3OV", "about": "Each species is calculated as one molecule in vacuum, in its lowest form found. Molecules are chosen to fill series, and some have never been made.", "series": ["The ions of M(O)H3, in the gas", "The ions of V(O)X3, in the gas", "The ions of V(O)Hₙ, in the gas"], "method": {"structure": "The lowest form found of the neutral, a singlet, from starts that the learned potential OrbMol-v2 proposed. It was relaxed in ωB97X-D3(BJ), in PySCF.", "cross_section": "The binary-encounter-Bethe (BEB) model of Kim and Rudd (Phys. Rev. A 50, 3954), a formula with no fitted constant, on the binding and kinetic energies of Hartree–Fock orbitals from PySCF 2.15.1. Those are in def2-TZVP. The level with the largest share (88%) of the orbital that ωB97X-D3(BJ)'s ion lacks is moved to ωB97M-V's vertical ionisation energy, as is any that lies above that, and the others keep Hartree–Fock's energies, which are often too deep. The rates depend strongly on those levels, so they're rougher than the peak. It's the total over all the ions that a collision gives, but leaves out excitation followed by autoionisation. Orbitals of like energies are listed together. Atoms beyond Ne have that basis uncontracted, and SBKJC core potentials, after Huo and Kim (Chem. Phys. Lett. 319, 576). Ionisation from those cores is left out.", "on_G₀W₀'s_levels": "The same sum, on ωB97X-D3(BJ)'s orbitals in that basis, with their binding energies from PySCF's G₀W₀ (density-fitted, by analytic continuation), and with no level moved. Each estimates a band of the photoelectron spectrum, without spin–orbit coupling, though beyond about 20 eV a real band often breaks up into satellites. Levels that DFT puts deeper than 40 eV only keep DFT's energies, and are marked so. A level's make-up is Löwdin's, in the free atoms' orbitals.", "dipole_and_polarisability": "ωB97M-V without its VV10 term, in PySCF, with all electrons in x2c-TZVPPall and diffuse functions. The polarisability is the electronic part alone, from the dipole in small static fields."}, "checks_against_measurements": ["On 1 measured peak cross section of a transition metal's compound, BEB on Hartree–Fock's levels is off by 0.30 Å² (2.0%), but that is too few to judge. BEB on G₀W₀'s levels is off by 9.7%.", "The rates, and the cross sections away from the peak, aren't checked.", "On 23 measured first photoelectron bands of transition metals' compounds (mostly closed shells), G₀W₀ is off by a mean of 0.25 eV (2.6%) and at most 0.7 eV, which passes the limit of 5% that was set beforehand. Their deeper levels aren't checked.", "On 16 measured polarisabilities (of hydrides, halides, three metallocenes and OsO4), ωB97M-V is off by a mean of 0.31 Å³ (3.6%), which passes the limit of 6% that was set beforehand, as do its trends. It had no case like this one, so this counts as unchecked."], "doubts": ["Some of these results are doubtful; see the notes after them."], "vertical_ionisation_energy_eV": {"ωB97M-V": 12.0, "PBE0-D3(BJ)": 11.78, "r²SCAN-D4": 11.71, "B2GP-PLYP-D3(BJ)": 12.08, "CCSD(T)": 11.75}, "Hartree–Fock_orbitals_[binding_eV,kinetic_eV,electrons]": [[13.3, 40.7, 4, "moved to the ionisation energy"], [13.6, 19.8, 2], [15.0, 65.3, 4], [15.9, 82.4, 2], [34.2, 87.3, 2], [60.0, 75.2, 6], [92.8, 41.6, 2], [560.9, 794.6, 2]], "BEB_cross_section_Å²": {"12 eV": 0.000418, "15 eV": 0.565, "20 eV": 2.03, "30 eV": 3.97, "50 eV": 5.52, "70 eV": 5.93, "100 eV": 5.91, "200 eV": 4.93, "500 eV": 3.04, "1000 eV": 1.88}, "its_peak": {"eV": 82, "Å²": 5.98}, "BEB_rate_coefficient_for_Maxwellian_electrons_m³_per_s": {"kT = 2 eV": {"value": 7.7e-17, "with_the_methods'_highest_and_lowest_ionisation_energies": [7.4e-17, 8.8e-17]}, "kT = 3 eV": {"value": 8.5e-16, "with_the_methods'_highest_and_lowest_ionisation_energies": [8.3e-16, 9.2e-16]}, "kT = 5 eV": {"value": 6.7e-15, "with_the_methods'_highest_and_lowest_ionisation_energies": [6.6e-15, 7.1e-15]}, "kT = 10 eV": {"value": 3.9e-14, "with_the_methods'_highest_and_lowest_ionisation_energies": [3.8e-14, 4e-14]}}, "on_G₀W₀'s_levels": {"G₀W₀_levels_[binding_eV,kinetic_eV,electrons,make-up]": [[12.0, 46.9, 4, "58% H 1s, 34% V 3d"], [12.6, 21.0, 2, "58% H 1s, 24% V 4s"], [13.8, 70.1, 4, "70% O 2p, 29% V 3d"], [14.0, 85.4, 2, "59% O 2p, 29% V 3d"], [29.1, 89.3, 2, "83% O 2s"], [51.1, 74.0, 6, "97% V 3p", "DFT's"], [78.6, 40.8, 2, "96% V 3s", "DFT's"], [524.5, 793.8, 2, "100% O 1s", "DFT's"]], "BEB_cross_section_Å²": {"12 eV": 0.00122, "15 eV": 0.76, "20 eV": 2.32, "30 eV": 4.3, "50 eV": 5.9, "70 eV": 6.37, "100 eV": 6.37, "200 eV": 5.33, "500 eV": 3.3, "1000 eV": 2.04}, "its_peak": {"eV": 84, "Å²": 6.43}, "BEB_rate_coefficient_for_Maxwellian_electrons_m³_per_s": {"kT = 2 eV": 9.4e-17, "kT = 3 eV": 1e-15, "kT = 5 eV": 7.6e-15, "kT = 10 eV": 4.3e-14}, "agreement": "Its first level, at 11.99 eV, is within 1% of ωB97M-V's vertical ionisation energy. Its peak is 8% above that on Hartree–Fock's levels, and its rate at kT = 3 eV is 18% above theirs."}, "in_ωB97M-V": {"dipole_moment_D": 1.88, "mean_polarisability_Å³": 6.48}, "atoms_in_ωB97X-D3(BJ)_Å": "V 0.000 0.000 0.000; O -0.170 1.143 -1.006; H -0.878 0.486 1.278; H 1.604 -0.047 0.255; H -0.600 -1.291 -0.784", "notes_on_the_results": {"doubts": ["In the reference determinant of CCSD(T), V(O)H3⁺ at the neutral's structure is a mixture of spins (⟨S²⟩ is 0.98, against 0.75 for a pure doublet), which makes CCSD(T) and B2GP-PLYP-D3(BJ) less sure."]}, "run_times": ["ωB97X-D3(BJ) relaxations of a neutral species, with its vibrations, and its single points in four functionals and with spin–orbit coupling, and its ions at that structure, its Hartree–Fock orbitals and its dipole in small fields, in PySCF (5 atoms): 150 s on 4 vCPUs (AMD EPYC).", "ωB97X-D3(BJ) single points of a neutral and its cation, with the neutral's Hartree–Fock orbitals and G0W0 levels, in PySCF (5 atoms): 23 s on 4 vCPUs (AMD EPYC)."]}